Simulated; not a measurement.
{"formula": "YTiTaO6", "space_group": "P2_1/c", "property": "electronic permittivity and Born charges", "method": {"name": "HSE06 perturbation theory, with the ions held, on the structure from r²SCAN", "program": "dft", "known_error": "In our tests of HSE06 on 19 crystals without moments, the electronic permittivity was typically 2% from the measured one, and at worst 35% too low."}, "notes": ["The indices and the reflectance, at normal incidence, hold well below the gap and above the vibrations, and the polarisability is by Clausius and Mossotti's relation. A single permittivity is a mean over directions, and the single index and the reflectance follow from the mean electronic permittivity. The principal indices are listed lowest first, and the birefringence is their spread.", "Tensors have x along a and y in the plane of a and b, and a Born tensor is that of the atom at its site's listed position, with a row for each direction of the field. An element's sites are numbered in the structure's order.", "The structure's stability wasn't tested in HSE06.", "The values leave out spin–orbit coupling.", "The remaining notes are on the crystal's structure and ground state.", "In a wide-gap oxide of Ti, V, Nb, Ta, Mo or W, the gap in r²SCAN is typically 0 to 15% below the measured edge of absorption, by our tests."], "structure": {"cell": {"a": 5.186, "b": 14.627, "c": 5.573, "beta": 90.4}, "sites": [["Y", "4e", 0.2463, 0.0002, 0.2328], ["Ti", "4e", 0.1831, 0.6646, 0.187], ["Ta", "4e", 0.3217, 0.1691, 0.6776], ["O", "4e", 0.034, 0.0926, 0.5598], ["O", "4e", 0.0838, 0.5871, 0.41], ["O", "4e", 0.1483, 0.2396, 0.3662], ["O", "4e", 0.3566, 0.7419, 0.861], ["O", "4e", 0.4159, 0.0852, 0.9089], ["O", "4e", 0.4656, 0.5932, 0.0661]], "relaxed_in": "r²SCAN", "starting_structure": "a guess, made by putting other elements into another crystal's structure, and relaxing or resizing it with learned potentials"}, "values": {"electronic_permittivity": 4.44, "refractive_index": 2.11, "principal_refractive_indices": [2.057, 2.121, 2.139], "birefringence": 0.083, "reflectance_below_the_gap": 0.127, "electronic_polarisability_Å3_per_formula_unit": 13.5, "electronic_permittivity_tensor": [[4.5, 0, -0.04], [0, 4.58, 0], [-0.04, 0, 4.23]], "born_charges_e": [{"site": "Y", "mean": 4.27, "tensor": [[3.95, 0.05, -0.02], [-0.14, 4.96, 0.01], [-0.02, 0.01, 3.89]]}, {"site": "Ti", "mean": 4.93, "tensor": [[5.35, 0.6, 0.13], [0.52, 4.89, -0.12], [-0.45, 0.43, 4.55]]}, {"site": "Ta", "mean": 6.14, "tensor": [[6.38, 0.06, -0.37], [-0.04, 6.18, -0.12], [0.31, 0.58, 5.87]]}, {"site": "O1", "mean": -2.6, "tensor": [[-3.13, -0.78, -0.67], [-0.63, -2.44, 0.04], [-0.49, 0.11, -2.24]]}, {"site": "O2", "mean": -2.44, "tensor": [[-1.9, -0.77, 0.18], [-0.76, -2.8, 1.27], [0.22, 1.21, -2.61]]}, {"site": "O3", "mean": -2.64, "tensor": [[-2.74, -1.21, 0.19], [-0.98, -2.69, 1.17], [0.1, 1.3, -2.48]]}, {"site": "O4", "mean": -2.64, "tensor": [[-3.1, 1.51, -0.15], [1.44, -2.83, 0.9], [-0.18, 1.0, -1.99]]}, {"site": "O5", "mean": -2.43, "tensor": [[-1.77, 0.53, 0.05], [0.68, -2.87, 1.26], [-0.14, 1.27, -2.66]]}, {"site": "O6", "mean": -2.59, "tensor": [[-3.04, 0.54, 0.64], [0.37, -2.41, 0.25], [0.64, 0.18, -2.32]]}]}, "ground_state": {"method": "r²SCAN", "program": "dft", "energy_above_hull_meV_per_atom": 0, "magnetic_order": "none"}, "run_times": {"this_property": ["HSE06 single point (36 atoms, 9 k-points): 27 s on 16 vCPUs (Intel Xeon).", "HSE06 DFPT permittivity and Born charges with their ground state (36 atoms, 9 k-points, further k-points of its own for the field's response): 3.1 min on 16 vCPUs (Intel Xeon).", "Together these used 57 vCPU-minutes."]}}